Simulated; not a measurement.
{"material": "ZrO2 with Ce on 6.25% of the cation sites, as a (001) film at -3% biaxial strain", "wanted": "its permittivity, stiffness and piezoelectric constants", "series": ["Fluorite oxides with 2 Ce on cation sites, in a cell of 32 formula units, as a (001) film at -3% strain: the host changes", "ZrO2 with 2 X on cation sites, in a cell of 32 formula units, as a (001) film at -3% strain: the element X changes", "ZrO2 with 2 Ce on cation sites, in a cell of 32 formula units, as a (001) film: the strain changes"], "method": "Plane-wave PAW DFT in our DFT code, at 0 K, in a neutral periodic cell of 32 formula units, Zr30Ce2O64, with a smooth cutoff centred at 570 eV (510 in HSE06). Structures were searched with the learned potential PET-MAD, and relaxed on the forces of r²SCAN+rVV10. The cations are in one fixed quasi-random arrangement. The search for the tetragonal phase leans against forms in which Hf and Zr lose their eighth bond, so such a form can lie lower. The film is a bulk cell with no surfaces, whose plane is held at this strain from the same composition's stress-free polar phase (positive is tensile). It can stretch and shear out of that plane. The other phases are clamped to that plane, each in the lowest of the orientations that fit it best. One that wasn't found may last in an orientation that fits less well. Values in r²SCAN, PBEsol and LDA are each relaxed again in that functional, on its own lattice. Gaps are between the last filled and the first empty level on four k-points that include Γ, after a search for lower electronic states, and HSE06's are on the r²SCAN+rVV10 structures. Optical permittivities and Born charges are by perturbation theory, on k-points that our DFT code refines. The ions' harmonic response, the stiffness and the Berry phases are by finite differences on the k-point (¼, ¼, ¼).", "definitions": "Permittivities are relative and at fixed strain, stiffnesses are at fixed field, and piezoelectric constants are the proper ones. All are those of one domain, with no part from moving walls, hopping defects or a change of phase. Axes 1, 2 and 3 are x, y and z, which lie along or near each cell's a, b and c. In the polar phase a is the long axis, and c points along the polarisation as counted from the fluorite structure. The tetragonal phase has a cell like the fluorite's, and its fourfold axis is that of its largest shift, which is usually a. d33f is along the normal of the film, with the plane across it clamped. A mean is a third of the trace. Stiffnesses are the slopes of the stress in the strained state, and C13 is that of σ3. The effective polar frequency is that at which one vibration with all the Born charges' strength would give the ions' part of the permittivity. The shifts are means along axis 3, for a field or a strain along it, and linearity is tested only there. Coordinations are Hoppe's effective ones.", "known_errors": ["Mean errors of r²SCAN+rVV10 against measurements at room temperature, with marks that were set beforehand: monoclinic and polar fluorites' static permittivity, 17% on 4 values (mark 25%); bulk yttria-stabilised zirconia's static permittivity, 21% on 4 values (mark 20%) and 44% on 1 change with doping, which misses; doped tetragonal and cubic films' static permittivity, 41% on 6 values (mark 25%), which misses; yttria-stabilised zirconia's optical permittivity, 9% on 1 value (mark 10%).", "For HfO2 and its alloys alone, the sizes were off by these amounts: static permittivity −31 to +145% (8 values).", "For ZrO2 and its alloys alone, the sizes were off by these amounts: static permittivity −11 to +27% (6 values); optical permittivity +9% (1 value).", "Laboratories differ by up to about half on these permittivities. Stiffnesses, piezoelectric constants, strained films and uncompensated vacancies weren't checked against measurements.", "Against denser k-meshes, in one or two doped cells, the semilocal permittivities, stiffnesses and e33 moved by 0.2% at most, and the shears' e by under 2%, but the one k-point splits tetragonal HfO2's two equal principal values by up to 6%.", "In 16 polar cells VASP, along our DFT code's patterns of shifts, differed on average by 2.9% in the ions' part of ε33, 3.7% in e33 and 0.6% in C33.", "In 3 doped hafnias, the standard deviation between two or three quasi-random arrangements was 0 to 2% in the monoclinic phase's mean static permittivity, 1 to 5% in the polar one's, 18 to 39% in the tetragonal one's and 7 to 43% in e33.", "In 5 doped zirconias, the standard deviation between two or three quasi-random arrangements was 0 to 1% in the monoclinic phase's mean static permittivity, 1 to 10% in the polar one's, 2 to 7% in the tetragonal one's and 3 to 32% in e33."], "doubts": ["Some of these results are doubtful; see the notes after them."], "phases": {"polar orthorhombic (Pca2₁)": {"mean_static_permittivity": {"r²SCAN+rVV10": 24.2, "r²SCAN": 24.7, "PBEsol": 25.5, "LDA": 24.4}, "static_permittivity_normal_to_the_film": {"r²SCAN+rVV10": 27.9, "r²SCAN": 28.4, "PBEsol": 28.9, "LDA": 27.8}, "static_permittivity_11_22_33": {"r²SCAN+rVV10": [20.4, 24.3, 27.9], "r²SCAN": [20.9, 24.9, 28.4], "PBEsol": [21.6, 26.2, 28.9], "LDA": [20.4, 25.0, 27.8]}, "mean_optical_permittivity": {"r²SCAN+rVV10": 5.2, "r²SCAN": 5.18, "PBEsol": 5.69, "LDA": 5.67}, "e33_C_per_m2": {"r²SCAN+rVV10": -0.74, "r²SCAN": -0.47, "PBEsol": -0.65, "LDA": -0.98}, "e31_C_per_m2": {"r²SCAN+rVV10": -0.56, "r²SCAN": -0.62, "PBEsol": -0.44, "LDA": -0.29}, "e32_C_per_m2": {"r²SCAN+rVV10": -2.15, "r²SCAN": -2.06, "PBEsol": -2.03, "LDA": -2.05}, "e15_C_per_m2": {"r²SCAN+rVV10": 0.05, "r²SCAN": 0.03, "PBEsol": 0.07, "LDA": 0.12}, "e24_C_per_m2": {"r²SCAN+rVV10": 0.92, "r²SCAN": 0.92, "PBEsol": 0.98, "LDA": 1.01}, "d33f_pm_per_V": {"r²SCAN+rVV10": -1.81, "r²SCAN": -1.15, "PBEsol": -1.63, "LDA": -2.34}, "C11_C22_C33_GPa": {"r²SCAN+rVV10": [454, 382, 414], "r²SCAN": [445, 386, 417], "PBEsol": [438, 372, 405], "LDA": [463, 389, 426]}, "C23_C13_C12_GPa": {"r²SCAN+rVV10": [160, 150, 216], "r²SCAN": [160, 145, 209], "PBEsol": [158, 150, 211], "LDA": [166, 165, 228]}, "C44_C55_C66_GPa": {"r²SCAN+rVV10": [90, 100, 147], "r²SCAN": [89, 96, 144], "PBEsol": [83, 93, 140], "LDA": [87, 99, 147]}, "gap_eV": {"r²SCAN+rVV10": 2.51, "r²SCAN": 2.46, "PBEsol": 2.2, "LDA": 2.25, "HSE06": 4.16}, "lattice_constants_A": {"r²SCAN+rVV10": [5.13, 4.935, 5.221], "r²SCAN": [5.146, 4.946, 5.232], "PBEsol": [5.115, 4.925, 5.211], "LDA": [5.072, 4.892, 5.178]}, "what_explains_them_in_r²SCAN+rVV10": {"angles_deg": [89.6, 90.0, 90.0], "volume_per_cation_site_A3": 33.05, "density_g_per_cm3": 6.345, "by_element": {"Ce": {"coordination": 6.6, "bond_A": 2.24, "bader_charge_e": 2.4, "mean_born_charge_e": 5.57, "shift_against_O_pm_per_MV_per_cm": 1.27, "shift_against_O_pm_per_percent_of_strain": -1.28}, "Zr": {"coordination": 6.8, "bond_A": 2.125, "bader_charge_e": 2.68, "mean_born_charge_e": 5.41, "shift_against_O_pm_per_MV_per_cm": 0.9, "shift_against_O_pm_per_percent_of_strain": -0.73}, "O": {"coordination": 3.4, "bond_A": 2.128, "bader_charge_e": -1.33, "mean_born_charge_e": -2.71}}, "mean_stress_in_the_plane_GPa": -14.6, "anions'_mean_polar_shift_A": 0.302, "effective_polar_frequency_per_cm": 320, "ions'_part_of_the_permittivity_33": {"linear": 22.8, "between fields of ±1 MV/cm": 22.8}, "with_the_ions_clamped": {"e33_C_per_m2": 0.71, "C33_GPa": 439}, "ions'_part_of_e33_C_per_m2": {"linear": -1.45, "between strains of ±0.5%": -1.45}}}, "tetragonal (P4₂/nmc)": {"orientation": "It has its fourfold axis along the film's normal.", "mean_static_permittivity": {"r²SCAN+rVV10": 38.6, "r²SCAN": 43.5, "PBEsol": 40.5, "LDA": 33.8}, "static_permittivity_normal_to_the_film": {"r²SCAN+rVV10": 18.9, "r²SCAN": 18.7, "PBEsol": 20.4, "LDA": 21.0}, "static_permittivity's_principal_values": {"r²SCAN+rVV10": [18.9, 43.3, 53.6], "r²SCAN": [18.7, 49.1, 62.8], "PBEsol": [20.4, 45.1, 56.0], "LDA": [21.0, 37.0, 43.4]}, "mean_optical_permittivity": {"r²SCAN+rVV10": 5.22, "r²SCAN": 5.19, "PBEsol": 5.73, "LDA": 5.75}, "gap_eV": {"r²SCAN+rVV10": 2.8, "r²SCAN": 2.74, "PBEsol": 2.5, "LDA": 2.58, "HSE06": 4.33}, "lattice_constants_A": {"r²SCAN+rVV10": [5.13, 4.935, 5.262], "r²SCAN": [5.146, 4.946, 5.288], "PBEsol": [5.115, 4.925, 5.236], "LDA": [5.072, 4.892, 5.168]}, "share_of_Hf_and_Zr_with_eight_bonds_of_those_that_vacancies_allow": {"r²SCAN+rVV10": 1.0, "r²SCAN": 1.0, "PBEsol": 1.0, "LDA": 1.0}, "what_explains_them_in_r²SCAN+rVV10": {"volume_per_cation_site_A3": 33.31, "density_g_per_cm3": 6.296, "by_element": {"Ce": {"coordination": 7.5, "bond_A": 2.274, "bader_charge_e": 2.41, "mean_born_charge_e": 5.43, "shift_against_O_pm_per_MV_per_cm": 0.49}, "Zr": {"coordination": 6.6, "bond_A": 2.142, "bader_charge_e": 2.69, "mean_born_charge_e": 5.48, "shift_against_O_pm_per_MV_per_cm": 0.51}, "O": {"coordination": 3.3, "bond_A": 2.149, "bader_charge_e": -1.34, "mean_born_charge_e": -2.74}}, "mean_stress_in_the_plane_GPa": -8.3, "anions'_mean_tetragonal_shift_along_a_b_c_A": [0.0, 0.02, 0.26], "effective_polar_frequency_per_cm": 241, "ions'_part_of_the_permittivity_33": {"linear": 13.9, "between fields of ±1 MV/cm": 13.9}}}, "monoclinic (P2₁/c)": {"orientation": "It has its long axis (when stress-free) along the film's normal and its twofold axis in the film's plane.", "mean_static_permittivity": {"r²SCAN+rVV10": 21.0, "r²SCAN": 21.3, "PBEsol": 21.2, "LDA": 20.2}, "static_permittivity_normal_to_the_film": {"r²SCAN+rVV10": 18.3, "r²SCAN": 18.6, "PBEsol": 19.2, "LDA": 18.5}, "static_permittivity's_principal_values": {"r²SCAN+rVV10": [17.9, 19.9, 25.1], "r²SCAN": [18.0, 20.3, 25.6], "PBEsol": [18.8, 20.0, 24.6], "LDA": [18.4, 19.0, 23.2]}, "mean_optical_permittivity": {"r²SCAN+rVV10": 5.0, "r²SCAN": 4.97, "PBEsol": 5.45, "LDA": 5.45}, "gap_eV": {"r²SCAN+rVV10": 2.77, "r²SCAN": 2.74, "PBEsol": 2.5, "LDA": 2.54, "HSE06": 4.43}, "lattice_constants_A": {"r²SCAN+rVV10": [5.13, 4.935, 5.484], "r²SCAN": [5.146, 4.946, 5.503], "PBEsol": [5.115, 4.925, 5.475], "LDA": [5.072, 4.892, 5.424]}, "what_explains_them_in_r²SCAN+rVV10": {"angles_deg": [90.0, 98.3, 90.0], "volume_per_cation_site_A3": 34.35, "density_g_per_cm3": 6.105, "by_element": {"Ce": {"coordination": 6.5, "bond_A": 2.231, "bader_charge_e": 2.4, "mean_born_charge_e": 5.49, "shift_against_O_pm_per_MV_per_cm": 0.6}, "Zr": {"coordination": 6.5, "bond_A": 2.117, "bader_charge_e": 2.68, "mean_born_charge_e": 5.37, "shift_against_O_pm_per_MV_per_cm": 0.48}, "O": {"coordination": 3.3, "bond_A": 2.125, "bader_charge_e": -1.33, "mean_born_charge_e": -2.69}}, "mean_stress_in_the_plane_GPa": -11.7, "effective_polar_frequency_per_cm": 343, "ions'_part_of_the_permittivity_33": {"linear": 13.4, "between fields of ±1 MV/cm": 13.4}}}}, "changes": {"from": "ZrO2 with Ce on 6.25% of the cation sites, as a (001) film at 0% biaxial strain", "the polar phase's static permittivity normal to the film": {"r²SCAN+rVV10": -0.9, "r²SCAN": -1.3, "PBEsol": -0.8, "LDA": 0.0, "methods_agree_on_the_sign": "too close to tell"}, "the polar phase's e33, in C/m²": {"r²SCAN+rVV10": 1.03, "r²SCAN": 1.09, "PBEsol": 1.0, "LDA": 0.91, "methods_agree_on_the_sign": "yes"}, "the polar phase's d33 with its plane clamped, in pm/V": {"r²SCAN+rVV10": 3.03, "r²SCAN": 3.05, "PBEsol": 3.01, "LDA": 2.82, "methods_agree_on_the_sign": "yes"}, "the monoclinic phase's static permittivity normal to the film, with its long axis (when stress-free) along the film's normal and its twofold axis in the film's plane": {"r²SCAN+rVV10": 0.9, "r²SCAN": 0.9, "PBEsol": 1.2, "LDA": 1.6, "methods_agree_on_the_sign": "yes"}}, "r²SCAN+rVV10_structure_of_the_polar_phase": {"cell_A": [[10.26, 0.0, 0.0], [0.0, 9.87, 0.0], [-0.003, 0.071, 10.443]], "fractional_positions": {"Ce": "0.9892 0.9998 0.9922; 0.7597 0.4972 0.7431", "Zr": "0.9842 0.9886 0.5007; 0.0175 0.7579 0.7484; 0.0169 0.7592 0.2490; 0.9840 0.4885 0.0021; 0.9870 0.4882 0.4958; 0.0173 0.2621 0.7484; 0.0165 0.2614 0.2540; 0.7618 0.9883 0.7455; 0.7675 0.9886 0.2519; 0.7334 0.7627 0.0049; 0.7329 0.7609 0.4975; 0.7663 0.4906 0.2502; 0.7321 0.2623 0.0015; 0.7336 0.2548 0.4963; 0.4828 0.9912 0.0022; 0.4823 0.9882 0.5004; 0.5138 0.7616 0.7539; 0.5153 0.7602 0.2501; 0.4850 0.4910 0.0015; 0.4843 0.4884 0.5001; 0.5148 0.2551 0.7507; 0.5162 0.2587 0.2504; 0.2652 0.9890 0.7503; 0.2657 0.9901 0.2514; 0.2355 0.7559 0.0009; 0.2332 0.7581 0.5003; 0.2675 0.4891 0.7503; 0.2676 0.4905 0.2523; 0.2358 0.2640 0.0034; 0.2351 0.2577 0.5003", "O": "0.8666 0.8506 0.8711; 0.8785 0.8461 0.6234; 0.8714 0.8501 0.3752; 0.8768 0.8491 0.1289; 0.9399 0.5870 0.8195; 0.8177 0.5845 0.5456; 0.9400 0.5826 0.3085; 0.8127 0.5851 0.0629; 0.8760 0.3425 0.8789; 0.8822 0.3478 0.6192; 0.8695 0.3515 0.3741; 0.8798 0.3529 0.1272; 0.9337 0.0828 0.7907; 0.8098 0.0788 0.5564; 0.9368 0.0860 0.3160; 0.8102 0.0908 0.0717; 0.6176 0.9014 0.8768; 0.6271 0.8926 0.6247; 0.6189 0.8959 0.3762; 0.6291 0.8998 0.1272; 0.6812 0.6705 0.8287; 0.5736 0.6513 0.5807; 0.6860 0.6637 0.3153; 0.5638 0.6630 0.0703; 0.6132 0.3902 0.8784; 0.6261 0.3856 0.6184; 0.6197 0.3962 0.3735; 0.6303 0.3980 0.1258; 0.6860 0.1612 0.8164; 0.5645 0.1556 0.5691; 0.6849 0.1615 0.3157; 0.5618 0.1637 0.0672; 0.3693 0.8522 0.8759; 0.3795 0.8498 0.6251; 0.3688 0.8513 0.3753; 0.3817 0.8527 0.1251; 0.4372 0.5858 0.8191; 0.3171 0.5864 0.5665; 0.4368 0.5877 0.3200; 0.3158 0.5863 0.0695; 0.3684 0.3508 0.8746; 0.3806 0.3504 0.6249; 0.3706 0.3513 0.3752; 0.3814 0.3533 0.1261; 0.4318 0.0862 0.8179; 0.3142 0.0860 0.5704; 0.4356 0.0863 0.3186; 0.3122 0.0876 0.0684; 0.1243 0.8879 0.8691; 0.1302 0.8959 0.6237; 0.1193 0.8961 0.3755; 0.1368 0.8904 0.1282; 0.1883 0.6593 0.8156; 0.0656 0.6591 0.5683; 0.1860 0.6606 0.3195; 0.0637 0.6634 0.0639; 0.1219 0.3970 0.8760; 0.1321 0.3949 0.6256; 0.1223 0.3961 0.3758; 0.1315 0.4022 0.1275; 0.1764 0.1532 0.8300; 0.0651 0.1619 0.5645; 0.1867 0.1617 0.3198; 0.0677 0.1727 0.0781"}}, "notes_on_the_results": {"doubts": ["The methods disagree widely on the polar phase's e33, in C/m²: from -0.98 to -0.47.", "In every method the monoclinic cell lies 40 to 43% of the way from the pure phase to the tetragonal phase, so its permittivity can be far from an undistorted one's."]}, "run_times": ["one phase's search with PET-MAD, and its r²SCAN+rVV10 relaxations in our DFT code, 6 runs (96 atoms): 202 to 366 s each on 4 vCPUs (AMD EPYC).", "one phase's r²SCAN+rVV10 relaxations in our DFT code as a clamped film, with starts and steps from PET-MAD, 3 runs (96 atoms): 114 to 344 s each on 8 vCPUs (AMD EPYC, Intel Xeon).", "r²SCAN+rVV10 relaxations and responses to fields and strains, for 3 phases, in our DFT code (96 atoms): 2,987 s on 16 vCPUs (AMD EPYC).", "the phases relaxed again in r²SCAN, in our DFT code, with steps from PET-MAD (96 atoms): 1,287 s on 8 vCPUs (Intel Xeon).", "r²SCAN relaxations and responses to fields and strains, for 3 phases, in our DFT code (96 atoms): 2,448 s on 16 vCPUs (Intel Xeon).", "the phases relaxed again in PBEsol, in our DFT code, with steps from PET-MAD (96 atoms): 110 s on 8 vCPUs (AMD EPYC).", "PBEsol relaxations and responses to fields and strains, for 3 phases, in our DFT code (96 atoms): 1,403 s on 16 vCPUs (Intel Xeon).", "the phases relaxed again in LDA, in our DFT code, with steps from PET-MAD (96 atoms): 118 s on 8 vCPUs (AMD EPYC).", "LDA relaxations and responses to fields and strains, for 3 phases, in our DFT code (96 atoms): 3,161 s on 16 vCPUs (Intel Xeon).", "HSE06 single points in our DFT code, with a search for lower electronic states (96 atoms): 1,188 s on 16 vCPUs (Intel Xeon)."]}